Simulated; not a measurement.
{"what": "Modifying a surface, as before an etch: added HBr, on bare anatase TiO₂(101)", "coverage": "9 HBr molecules in the cell, which is 7.8 per nm², or 3/2 for each (1×1) cell of the unreconstructed face", "series": "The coverage changes, through 1, 2, 3, 4, 6 and 9 in the cell.", "method": "Plane-wave PAW DFT in our DFT code, with a smooth cutoff centred on 570 eV, a Γ-centred 2×2 mesh, a dipole correction, and Gaussian smearing of 0.02 eV, extrapolated to zero. Slabs and gases were relaxed in r²SCAN+rVV10. RPBE, rev-vdW-DF2 and HSE06 are single points on the r²SCAN+rVV10 structures and lattice, and of those only rev-vdW-DF2 has dispersion. The cell keeps the untreated lattice, so a modified layer can be strained. Energies have no zero-point, thermal or spin–orbit terms, and none is a barrier. Each slab's energy had a search for lower electronic states, spin-polarised ones included (a lighter one in HSE06). Each gas is the lowest of a few shapes, in each functional's own lowest spin, which needn't be the measured ground state.", "starting_surface": "Ti₄₈O₉₆, over 116.0 Å². The slab was cut from the bulk crystal, with 4 corrugated layers, of which the lowest is held. Its back is bare and relaxed.", "search": "Basin hopping with short anneals, on the learned potentials PET-MAD-XS and PET-MAD-S (1.6), which have no spin, tried 24,407 structures, with the added atoms on the surface, in its bonds and beneath it. From the lowest, 400 more were tried on another learned potential. The lowest structures with other added elements were also tried here, first on a learned potential. The surface's own atoms could move, but none was added or lost. A structure didn't count if a molecule had come off (but for a hydride that hydrogen bonds hold), if two like added atoms had bonded, if one lay among the held atoms, or if it stood over 6 Å above the starting top. DFT calculated 20 of them and relaxed 15, with PET-MAD-S choosing the optimiser's steps. The lowest in this cell needn't be the real surface's form, nor one that it can reach.", "known_errors": "This surface's values haven't been checked against measurements. On elemental metals, r²SCAN+rVV10 overbound 14 measured adatoms by a mean 12% of their bonds (0.41 eV), and RPBE erred by 5%. Against nine measured enthalpies of reactions among main-group gases, the bare electronic energies were off by a mean 2% (0.16 eV) in r²SCAN+rVV10, 8% in RPBE, 5% in rev-vdW-DF2 and 2% in HSE06. Against four of tungsten's fluorides, which also lack spin–orbit coupling, r²SCAN+rVV10 overbound by a mean 7% (0.9 eV). Removal energies haven't been checked against measurements, and aren't etch rates. They can jump by several eV between coverages, with how well the hole heals. Of about 1,600 whose remaining atoms another calculation also reached, a fifth were over 10% lower with the rest in its lowest known form. RPBE's removal energies can be far below the others'. In one test each on Si, TiN and HfO₂, relaxing the slabs in RPBE at its own volume raised them by 1, 5 and 19% (up to 0.65 eV), which closed under a fifth of that difference. A second search, twice as hard and from another seed, ended over 0.05 eV a cell above or below the first in 3 of 78 plain overlayers, and in 33 of 76 rebuilt layers. Those 33 differed by a median 3% of the mean reaction energy (0.04 eV), and four by over 10%. On the same structures and one k-point, VASP differed from our DFT code by a mean 0.7% in both 173 reaction energies (0.01 eV) and 100 removal energies (0.03 eV). Lower structures can still have been missed. A rebuilt layer's shift of levels depends on the structure that its search ended in, which all the methods share. In 76 such layers a second search moved it by a mean 22% (0.24 eV) in r²SCAN+rVV10, and by up to 2 eV, with a change of sign. It moved 78 plain overlayers' shifts by a mean 4%, and seven of those by 0.05 to 0.5 eV.", "lowest_structure_in_r²SCAN+rVV10": "Back bonds broken in the cell: 2. Added atoms that lie beneath a neighbour, other than H on N, O or a halogen: 0. Still whole: 2 of the 9 HBr. Formed, and still on the surface: 1 H₂O.", "reaction_energies_eV (negative is downhill)": [{"reaction": "HBr(g) → HBr(surface, split or whole)", "mean_from_the_starting_surface": {"r²SCAN+rVV10": -0.99, "RPBE": -0.27, "rev-vdW-DF2": -0.84, "HSE06": -0.67}, "methods_on_its_sign": "they agree", "mean_from_6_to_9_in_the_cell": {"r²SCAN+rVV10": -0.29, "RPBE": 0.19, "rev-vdW-DF2": -0.26, "HSE06": -0.02}}], "taking_off_an_atom": {"about": "The energy to take one atom of the surface into the gas, alone or with ligands from within 5 Å. PET-MAD-S ranked up to 12 unlike atoms that have enough within that reach, mostly with only their own and the nearest others, and DFT relaxed what the easiest of those left behind. That had no further search, so each value is an upper bound on its reaction's energy in this cell. A lone atom was taken from a modified site. Bonds and moves are net changes, since a like atom can drop into the hole. Only these products were tried.", "from_this_surface": [{"leaves_as": "TiBr₄(g)", "its_unpaired_electrons_in_r²SCAN+rVV10": 0, "energy_eV": {"r²SCAN+rVV10": 3.22, "RPBE": 0.39, "rev-vdW-DF2": 2.79, "HSE06": 1.91}, "methods_on_the_sign": "they agree", "bonds_cut": {"Ti–O": 5, "Br–H": 2, "Ti–Br": 1}, "net_bonds_gained_by_the_rest": {"Br–H": 1, "O–H": 1}, "its_ligands": "It had 1 of its 4 ligands, and took 3 from other atoms.", "atoms_tried": 5, "largest_move_of_the_rest_Å": 4.74}, {"leaves_as": "H₂O(g)", "its_unpaired_electrons_in_r²SCAN+rVV10": 0, "energy_eV": {"r²SCAN+rVV10": 0.76, "RPBE": 0.53, "rev-vdW-DF2": 0.67, "HSE06": 0.68}, "methods_on_the_sign": "they agree", "bonds_cut": {"Ti–O": 2, "Br–H": 1}, "net_bonds_gained_by_the_rest": {"Ti–Br": 2}, "its_ligands": "It had 1 of its 2 ligands, and took 1 from other atoms.", "atoms_tried": 12, "largest_move_of_the_rest_Å": 3.02}]}, "the_modified_layer": {"about": "All in r²SCAN+rVV10, as means over each group. For the surface's own atoms, two numbers are the values before and after the modification. Bonds are judged by distance. A back bond joins two of the starting surface's atoms, other than H and terminal groups, and counts as broken once it's 25% longer or another atom has gone into it. ICOHP (more negative for a stronger covalent bond, and not a bond energy) and the bond order ICOBI come from our DFT code's own, still provisional projection, and compare only between bonds of the same elements. Bader's charges are left out where their basins are in doubt. Löwdin's depend on the projection, and show only trends.", "added_atoms": [{"atoms": "6 Br, bonded to 1 Ti", "height_over_those_Å": 2.33, "Bader_charge_e": -0.51, "Löwdin_charge_e": -0.3, "Br–Ti": {"length_Å": 2.46, "range_Å": [2.4, 2.64], "ICOHP_eV": -3.71, "ICOBI": 0.86}}, {"atoms": "2 Br, bonded to 1 H", "height_over_those_Å": 0.74, "Bader_charge_e": -0.22, "Löwdin_charge_e": -0.15, "Br–H": {"length_Å": 1.447, "ICOHP_eV": -6.71, "ICOBI": 0.87}}, {"atoms": "1 Br, bonded to 2 Ti", "height_over_those_Å": 1.93, "Bader_charge_e": -0.53, "Löwdin_charge_e": -0.21, "Br–Ti": {"length_Å": 2.559, "range_Å": [2.51, 2.6], "ICOHP_eV": -2.74, "ICOBI": 0.53}}, {"atoms": "7 H, bonded to 1 O", "height_over_those_Å": 0.73, "Bader_charge_e": 0.63, "Löwdin_charge_e": 0.4, "H–O": {"length_Å": 0.98, "range_Å": [0.97, 1.02], "ICOHP_eV": -8.99, "ICOBI": 0.72}}, {"atoms": "2 H, bonded to 1 Br", "height_over_those_Å": -0.74, "Bader_charge_e": 0.21, "Löwdin_charge_e": 0.2, "H–Br": {"length_Å": 1.447, "ICOHP_eV": -6.71, "ICOBI": 0.87}}], "lowest_and_highest_added_atom_over_the_starting_top_Å": [0.8, 4.35], "mean_distance_to_the_nearest_like_added_atom_Å": {"Br": 3.56, "H": 2.68}, "the_surface's_atoms": [{"atoms": "5 O, bonded to 1 H of the added atoms", "rise_Å": 0.03, "Bader_charge_e": [-1.04, -1.24], "change_of_Löwdin_charge_e": -0.1, "back_bonds_an_atom": {"before": 2.0, "kept": 2.0}, "kept_back_bonds": {"to": "Ti", "length_Å": [1.829, 1.965], "ICOHP_eV": [-5.92, -3.97], "ICOBI": [0.99, 0.564]}}, {"atoms": "1 lifted O, bonded to 2 H of the added atoms", "rise_Å": 2.64, "Bader_charge_e": [-1.04, -1.2], "change_of_Löwdin_charge_e": -0.04, "back_bonds_an_atom": {"before": 2.0, "kept": 0.0, "broken": 2.0}}, {"atoms": "6 Ti, bonded to 1 Br of the added atoms", "rise_Å": 0.2, "Bader_charge_e": [2.3, 2.3], "change_of_Löwdin_charge_e": -0.07, "back_bonds_an_atom": {"before": 5.2, "kept": 5.0, "broken": 0.2}, "kept_back_bonds": {"to": "O", "length_Å": [1.927, 1.959], "ICOHP_eV": [-4.61, -4.05], "ICOBI": [0.713, 0.591]}}, {"atoms": "1 Ti, bonded to 2 Br of the added atoms", "rise_Å": 0.2, "Bader_charge_e": [2.29, 2.25], "change_of_Löwdin_charge_e": -0.14, "back_bonds_an_atom": {"before": 5.0, "kept": 4.0, "broken": 1.0}, "kept_back_bonds": {"to": "O", "length_Å": [1.935, 1.913], "ICOHP_eV": [-4.47, -4.52], "ICOBI": [0.684, 0.683]}}], "broken_back_bonds_in_the_cell": 2, "held_by_hydrogen_bonds_alone": {"HBr": 2, "H₂O": 1}}, "levels_eV": {"about": "The edges are the highest filled and lowest empty levels on the mesh, from the vacuum over the top face. The whole slab's are often states of its untreated back, so the upper half's take only levels with a third or more of their weight above about the starting slab's middle, and can jump by 1 eV or more as a level crosses that share. They are a thin slab's, which may be surface states, and aren't the bulk's ionisation energy or electron affinity.", "edges": {"r²SCAN+rVV10": {"before": {"whole_slab": [-7.74, -5.0], "upper_half": [-7.74, -5.0]}, "after": {"whole_slab": [-7.4, -5.94], "upper_half": [-7.4, -5.94]}}, "HSE06": {"before": {"whole_slab": [-8.47, -4.59], "upper_half": [-8.47, -4.59]}, "after": {"whole_slab": [-7.84, -5.64], "upper_half": [-7.84, -5.64]}}}, "rise_of_the_vacuum_level_over_the_held_atoms'_potential": {"r²SCAN+rVV10": 1.02, "RPBE": 0.97, "rev-vdW-DF2": 0.8, "HSE06": 1.13}}, "other_structures": {"others_that_r²SCAN+rVV10_relaxed_to_within_0.01_to_0.2_eV_a_cell": 3, "some_with_other_sites_or_bonds (which needn't be the next lowest)": [{"r²SCAN+rVV10_energy_above_this_one_eV_a_cell": 2.38, "added_atoms": "6 H bonded to 1 Br; 3 Br bonded to 1 H; 3 Br bonded to 1 H and 1 Ti; 3 Br bonded to 1 Ti; 3 H bonded to 1 O. Broken bonds of the surface's own: 0."}]}, "structure": {"about": "Relaxed in r²SCAN+rVV10, in Cartesian Å, and without its 102 deepest atoms.", "cell": [[11.325, 0.0, 0.0], [0.0, 10.247, 0.0], [0.0, 0.0, 32.0]], "added": ["Br 5.03 7.15 19.16", "Br 10.80 8.20 18.59", "H 9.43 8.19 18.16", "H 4.58 6.27 18.09", "H 6.94 7.88 17.88", "H 7.35 9.34 17.53", "Br 5.64 0.67 16.58", "Br 1.81 0.56 16.55", "Br 9.48 0.59 16.52", "Br 7.57 5.31 16.49", "Br 11.32 5.28 16.47", "Br 3.78 4.89 16.47", "H 7.58 8.22 15.90", "H 11.30 8.32 15.84", "H 9.43 3.34 15.69", "H 2.06 3.35 15.67", "H 5.42 3.37 15.65", "Br 3.79 8.14 15.60"], "others": ["O 7.63 8.41 17.44", "O 11.31 8.03 14.91", "O 7.56 8.02 14.90", "O 1.87 2.98 14.79", "O 9.43 2.99 14.78", "O 5.67 3.00 14.78", "Ti 11.32 6.17 14.23", "Ti 7.56 6.19 14.21", "Ti 1.87 1.10 14.21", "Ti 5.67 1.12 14.18", "Ti 9.43 1.10 14.16", "Ti 3.77 6.10 14.12", "O 1.88 5.82 14.01", "O 5.67 5.82 14.01", "O 9.44 5.85 14.00", "O 7.55 0.73 13.99", "O 3.77 0.78 13.97", "O 11.32 0.74 13.96", "O 5.66 9.52 13.43", "O 1.89 9.51 13.43", "O 9.43 9.52 13.40", "Ti 7.55 9.13 13.28", "O 11.32 4.44 13.26", "O 3.77 4.40 13.26", "Ti 11.32 9.14 13.26", "O 7.56 4.44 13.25", "Ti 3.77 9.20 13.22", "Ti 1.85 4.03 13.16", "Ti 9.44 4.06 13.15", "Ti 5.70 4.04 13.15", "O 3.78 7.34 12.65", "O 0.00 7.32 12.57", "O 7.54 7.31 12.56", "O 1.85 2.19 12.50", "O 5.70 2.19 12.50", "O 9.43 2.20 12.50", "O 7.54 9.46 11.38", "O 0.01 9.47 11.37", "O 3.78 9.47 11.36", "O 1.90 4.34 11.29", "O 5.65 4.34 11.28", "O 9.44 4.34 11.28"]}, "run_times": ["r²SCAN+rVV10 relaxation of the starting surface in our DFT code, with other functionals' single points (144 atoms): 764 s on 16 vCPUs (AMD EPYC).", "r²SCAN+rVV10 relaxations of a gas in our DFT code, with other functionals' single points, 3 runs (2 to 5 atoms): 189 to 800 s each on 8 vCPUs (AMD EPYC).", "relaxations with the treatment undone, on the learned potential PET-MAD-S (1.6): 70 s on 16 vCPUs (AMD EPYC 9755).", "HSE06 single points in our DFT code, from r²SCAN+rVV10's states (144 atoms): 64 s on one H100.", "basin hopping on the learned potentials PET-MAD-XS and PET-MAD-S (1.6), 2 runs (162 atoms): 6,547 to 10,071 s each on 16 vCPUs (AMD EPYC).", "random changes to structures, with no calculation, 2 runs: 9 to 13 s each on 4 vCPUs (AMD EPYC, Intel Xeon).", "relaxations with a learned potential, and not DFT, 4 runs (162 atoms): 2 to 49 s each on one shared H100.", "r²SCAN+rVV10 relaxations of a coverage's candidates in our DFT code, with other functionals' single points (162 atoms): 11,560 s on 16 vCPUs (Intel Xeon).", "r²SCAN+rVV10 relaxations of the surfaces that products leave behind, in our DFT code, with other functionals' single points, 2 runs (157 to 159 atoms): 872 to 4,280 s each on 16 vCPUs (AMD EPYC, Intel Xeon 6975P-C).", "HSE06 single points in our DFT code, from r²SCAN+rVV10's states (162 atoms): 7,886 s on 32 vCPUs (Intel Xeon)."]}